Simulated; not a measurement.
{"formula": "NaLiCeF6", "space_group": "P-31c", "property": "orbital make-up of the electronic states", "method": {"name": "r²SCAN, with Löwdin's projections of the states", "program": "our DFT code", "known_error": "In our tests on 61 crystals, our DFT code and VASP agreed within 0.05 eV on a centre and 1 point on a share nine times in ten, but another choice of orbitals often changes a share by 10 to 60% of itself, and typically moves a centre by 0.1 eV, or by 0.3 for an early metal's d and 0.7 for a metal's p."}, "notes": ["Our DFT code projects the states on free atoms' orbitals, made orthogonal by Löwdin's method, and our own script averages over energy, so counts and shares are approximate.", "A shell's centre is the mean energy of the middle 80% of its filled states, over all its element's atoms, and its marks are the means around their 10% and 90% points. Its count includes its share of the bonds, so a formally empty shell has one too.", "What a shell has below the lowest energy that is counted, as in the 2s bands of N, O and F, is left out, so its count can be short.", "Energies are from the valence-band top, and states are counted down to −12 eV. A shell may have gaps between its marks, so its centre is a mean and needn't be a level. Weight in a distant band can pull a mark far out, and the centre too.", "The shares of the highest filled and the lowest empty state are means over any states that are degenerate with them. Those within 0.3 eV can differ, since a flatter band nearby can outweigh that state.", "The rest of the states lies in shells that aren't named, such as most elements' outer s, or in no orbital, as between the atoms. Most metals' empty p shells aren't projected on, so their neighbours' counts and shares take in part of that weight.", "The d shell of Ce is wide enough to take in part of the neighbours' states, so its weight in the filled states can be too high.", "These states are calculated without spin–orbit coupling, which would split Ce 4f.", "The remaining notes are on the crystal's structure and ground state.", "The gap of a halide in r²SCAN is typically 25 to 35% too narrow, by our tests."], "values": {"filled_shells": {"Ce 5d": {"electrons_per_atom": 1.2, "centre_eV": -1.93, "lower_mark_eV": -2.3, "upper_mark_eV": -1.0}, "Ce 4f": {"electrons_per_atom": 0.8, "centre_eV": -0.77, "lower_mark_eV": -1.6, "upper_mark_eV": -0.2}, "F 2p": {"electrons_per_atom": 5.5, "centre_eV": -1.02, "lower_mark_eV": -2.1, "upper_mark_eV": -0.2}}, "shares_within_0.3_eV_of_the_valence_band_top_percent": {"F 2p": 93, "Ce 4f": 3, "the rest": 4}, "shares_within_0.3_eV_of_the_conduction_band_bottom_percent": {"Ce 4f": 97, "F 2p": 2}, "shares_of_the_highest_filled_state_percent": {"F 2p": 92, "Ce 4f": 3, "the rest": 5}, "shares_of_the_lowest_empty_state_percent": {"Ce 4f": 100}}, "structure": {"cell": {"a": 5.513, "c": 9.482}, "sites": [["Na", "2b", 0, 0, 0], ["Li", "2c", "1/3", "2/3", 0.25], ["Ce", "2d", "2/3", "1/3", 0.25], ["F", "12i", 0.0185, 0.3589, 0.1346]], "relaxed_in": "r²SCAN", "starting_structure": "a calculated one from the Alexandria database"}, "ground_state": {"method": "r²SCAN", "program": "our DFT code", "energy_above_hull_meV_per_atom": 62, "magnetic_order": "none"}, "run_times": {"this_property": ["Our DFT code, r²SCAN single point with density of states (18 atoms, 108 k-points, 864-point k-mesh for the density of states): 21 s on 16 vCPUs (Intel Xeon)."]}}